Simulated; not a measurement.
{"formula": "YAu3", "space_group": "P6_3/mmc", "property": "Bader charges", "method": {"name": "r²SCAN, with Bader's analysis of the density", "program": "our DFT code", "known_error": "In our tests on over 100 crystals, our DFT code's and VASP's mean charges of an element differed by 0.01 e in the median, and by about 0.3 e at most, in perchlorates, where our DFT code's match a calculation with all the electrons."}, "notes": ["A Bader charge is not an oxidation state: in a salt it's usually smaller, and in an alloy it also counts how the atoms share the space.", "Our own script averages the atoms' charges, and gives any maximum of the density on a bond between two like atoms of a non-metal or metalloid to those atoms.", "Electrons between the atoms, as in an electride, count as an atom's unless the density has a maximum there.", "The values leave out spin–orbit coupling."], "structure": {"cell": {"a": 6.227, "c": 4.779}, "sites": [["Y", "2c", "1/3", "2/3", 0.25], ["Au", "6h", 0.8402, 0.6804, 0.25]], "relaxed_in": "r²SCAN", "starting_structure": "a calculated one from the Alexandria database"}, "values": {"mean_charges_e": {"Y": 1.89, "Au": -0.63}, "mean_basin_volumes_Å3": {"Y": 14.1, "Au": 22.1}}, "ground_state": {"method": "r²SCAN", "program": "our DFT code", "energy_above_hull_meV_per_atom": 36, "magnetic_order": "none"}, "notes_on_the_results": {"notes": ["The remaining notes are on the crystal's structure and ground state.", "The crystal lies 36 meV per atom above another structure of this formula, one from the Materials Project in space group Pmmn."]}, "run_times": {"this_property": ["Our DFT code, r²SCAN single point with Bader charges (8 atoms, 640 k-points): 30 s on 4 vCPUs (Intel Xeon)."]}}